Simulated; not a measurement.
{"formula": "C10H12S4", "space_group": "P-1", "property": "orbital make-up of the electronic states", "method": {"name": "r²SCAN+rVV10, with Löwdin's projections of the states", "program": "our DFT code", "known_error": "In our tests on 61 crystals, our DFT code and VASP agreed within 0.05 eV on a centre and 1 point on a share nine times in ten, but another choice of orbitals often changes a share by 10 to 60% of itself, and typically moves a centre by 0.1 eV, or by 0.3 for an early metal's d and 0.7 for a metal's p."}, "notes": ["Our DFT code projects the states on free atoms' orbitals, made orthogonal by Löwdin's method, and our own script averages over energy, so counts and shares are approximate.", "A shell's centre is the mean energy of the middle 80% of its filled states, over all its element's atoms, and its marks are the means around their 10% and 90% points. Its count includes its share of the bonds, so a formally empty shell has one too.", "Energies are from the valence-band top, and states are counted down to −12 eV, or −17 for C 2p and S 3p. A shell may have gaps between its marks, so its centre is a mean and needn't be a level. Weight in a distant band can pull a mark far out, and the centre too.", "The shares of the highest filled and the lowest empty state are means over any states that are degenerate with them. Those within 0.3 eV can differ, since a flatter band nearby can outweigh that state.", "The rest of the states lies in shells that aren't named, such as most elements' outer s, or in no orbital, as between the atoms.", "The remaining notes are on the crystal's structure and ground state.", "In a crystal of molecules, the gap in r²SCAN+rVV10 was typically 35 to 45% narrower than by G₀W₀ in our tests."], "values": {"filled_shells": {"C 2p": {"electrons_per_atom": 3.1, "centre_eV": null, "lower_mark_eV": null, "upper_mark_eV": -3.3}, "H 1s": {"electrons_per_atom": 0.6, "centre_eV": -6.27, "lower_mark_eV": -8.4, "upper_mark_eV": -4.5}, "S 3p": {"electrons_per_atom": 3.9, "centre_eV": -5.17, "lower_mark_eV": -9.4, "upper_mark_eV": -1.6}}, "shares_within_0.3_eV_of_the_valence_band_top_percent": {"S 3p": 51, "C 2p": 43, "H 1s": 4, "the rest": 2}, "shares_within_0.3_eV_of_the_conduction_band_bottom_percent": {"S 3p": 41, "C 2p": 29, "H 1s": 2, "the rest": 28}, "shares_of_the_highest_filled_state_percent": {"S 3p": 54, "C 2p": 41, "H 1s": 3, "the rest": 2}, "shares_of_the_lowest_empty_state_percent": {"S 3p": 42, "C 2p": 22, "H 1s": 1, "the rest": 35}}, "structure": {"cell": {"a": 5.963, "b": 6.28, "c": 7.767, "alpha": 107.12, "beta": 100.11, "gamma": 95.57}, "sites": [["C", "2i", 0.0151, 0.1132, 0.0298], ["C", "2i", 0.2671, 0.7652, 0.5774], ["C", "2i", 0.3129, 0.1916, 0.6901], ["C", "2i", 0.3878, 0.0084, 0.1884], ["C", "2i", 0.4097, 0.984, 0.7003], ["H", "2i", 0.2297, 0.7662, 0.4344], ["H", "2i", 0.1413, 0.1862, 0.7224], ["H", "2i", 0.1007, 0.7403, 0.616], ["H", "2i", 0.4191, 0.3471, 0.785], ["H", "2i", 0.3501, 0.6186, 0.5803], ["H", "2i", 0.2915, 0.2012, 0.5496], ["S", "2i", 0.2097, 0.753, 0.0405], ["S", "2i", 0.2774, 0.2568, 0.1726]], "relaxed_in": "r²SCAN+rVV10", "starting_structure": "a measured one from the Crystallography Open Database"}, "ground_state": {"method": "r²SCAN+rVV10", "program": "our DFT code", "energy_above_hull_meV_per_atom": 165, "magnetic_order": "none"}, "notes_on_the_results": {"notes": ["Part of C 2p lies far down, among the s bands, which pull its lower mark down to −12.7 eV, and can pull its centre too, which comes out at −6.81 eV, so neither is given as a value.", "The remaining notes are on the crystal's structure and ground state.", "Its volume ends 8% smaller than in the measured structure from which it began. The calculation leaves out thermal and zero-point expansion."]}, "run_times": {"this_property": ["Our DFT code, r²SCAN+rVV10 single point with density of states (26 atoms, 100 k-points, 800-point k-mesh for the density of states): 63 s on 16 vCPUs (Intel Xeon)."]}}